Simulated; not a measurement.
{"formula": "BaPtIn2", "space_group": "Cmcm", "property": "electron–phonon coupling and superconductivity", "method": {"name": "Harmonic phonons and their coupling to the electrons by linear response in PBEsol, with spin–orbit coupling, and then the isotropic Eliashberg equations, with an assumed μ* of 0.13, the conventional value (arXiv:cond-mat/9604124), which we take at the phonons' root mean square energy", "program": "dft", "known_error": "In our tests on 11 heavy superconductors it gave 0.4 to 3.4 times the measured transition temperatures, and typically 0.8 times."}, "notes": ["The mesh of phonons stands for a supercell 11 Å wide. The electrons' smearing of 0.4 eV, with which the phonons were calculated, can hide a weak charge-density wave. For the sums over the Fermi surface, the phonons and their coupling were interpolated onto a much denser mesh.", "A transition temperature of zero means that none was found down to 0.1 K.", "It's in PBEsol since we don't run r²SCAN's linear response with spin–orbit coupling."], "caution": "Some of these results are doubtful; see the notes after them.", "values": {"electron_phonon_coupling_lambda": 0.33, "lambda_by_the_element_that_moves": {"Ba": 0.09, "Pt": 0.09, "In": 0.15}, "three_lowest_branches_share_of_lambda_percent": 26, "most_strongly_coupled_share_of_the_zone_that_gives_half_of_lambda_percent": 46, "superconducting_temperature_K": 0.0, "superconducting_temperature_at_other_mu_star_K": {"0.10": 0.11, "0.16": 0}, "superconducting_temperature_anisotropic_K": 0.0, "sommerfeld_coefficient_with_phonon_enhancement_mJ_per_K2_per_mol_of_formula_units": 5.1, "states_of_both_spins_at_fermi_level_per_eV_per_atom": 0.41, "plasma_energy_eV": 3.6, "root_mean_square_fermi_speed_1e6_m_per_s": 0.57, "coupling_weighted_logarithmic_mean_phonon_energy_meV": 8.7, "coupling_weighted_root_mean_square_phonon_energy_meV": 10, "lambda_times_mean_square_phonon_energy_meV2": 36, "phonon_energy_below_which_half_of_lambda_lies_meV": 8.9, "highest_phonon_energy_meV": 19}, "structure": {"cell": {"a": 4.531, "b": 11.843, "c": 8.076}, "sites": [["Ba", "4c", 0, 0.0498, 0.25], ["Pt", "4c", 0, 0.7751, 0.25], ["In", "8f", 0, 0.3335, 0.057]], "relaxed_in": "r²SCAN", "starting_structure": "a calculated one from the Materials Project"}, "ground_state": {"method": "r²SCAN", "program": "dft", "energy_above_hull_meV_per_atom": 0, "magnetic_order": "none"}, "notes_on_the_results": {"notes": ["The values aren't for the structure given, but for the one to which it relaxes again in PBEsol without spin–orbit coupling, where its volume is 4.8% smaller and its cell's proportions change by 4%.", "With an eighth of the points on the mesh for the Fermi surface, λ comes out within 1%. The full mesh's density of states is within 3% of the converged one. The phonons' own mesh wasn't refined. At q = (0, 0, 0.5), q = (0, 1, 0), q = (0.5, 0.5, 0) and q = (0.5, 0.5, 0.5) in the reciprocal axes of the cell that is given, where a distortion would double the primitive cell, the phonons are merely interpolated, so an instability there could be missed."]}, "run_times": {"this_property": ["PBEsol single point, 2 runs (8 atoms): 7 s (48 k-points) and 10 s (480 k-points) on 4 vCPUs.", "PBEsol relaxation (8 atoms, 192 k-points, 6 steps): 5 s on 16 vCPUs (AMD EPYC).", "PBEsol relaxation (8 atoms, 480 k-points, 5 steps): 47 s on 4 vCPUs (Intel Xeon Platinum 8175M).", "PBEsol+SOC DFPT electron–phonon coupling with its ground state, Boltzmann resistivity and Eliashberg equations (8 atoms, 162 k-points, 6-point q-mesh, 3,072-point fine k- and q-mesh): 5.2 h on 60 vCPUs (Intel Xeon).", "Together these used 312 vCPU-hours."]}}